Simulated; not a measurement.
{"formula": "KNpVCl6", "space_group": "P-31c", "property": "electric field gradients and quadrupole couplings", "method": {"name": "r²SCAN+U (U = 1 eV on Np and 1 eV on V)", "program": "dft", "known_error": "In our tests on 74 crystals, none a known magnet or with a U, 83 quadrupole couplings lay typically 10% from the measured ones, but small ones can be far off, and in four salts with nearly degenerate d orbitals Fe's Mössbauer splittings were mostly 1.6 to 3 times too large."}, "notes": ["The gradients are for atoms at rest. Vzz is the tensor's principal value of largest size. A coupling is the size of eQVzz/h, for the isotope's tabulated quadrupole moment Q (Stone, IAEA, INDC(NDS)-0833, 2021).", "Spin–orbit coupling is left out, which can move the gradients at and beside Np. In our tests it moved some heavy elements' by next to nothing, and Bi's in Bi₂Se₃ by over half.", "The gradients are those of the magnetic state, whose order, uneven filling of the orbitals or slight distortion can give a site a gradient or an asymmetry that the structure's symmetry forbids. Where it makes a site's atoms differ, the largest is given. An NQR line leaves out the hyperfine field of that order, which would split it.", "The remaining notes are on the crystal's structure and ground state.", "The ground state's moments on neptunium are the spins alone, without the orbital moments that spin–orbit coupling brings. The real moments on neptunium, and their order, may be quite different, or they may vanish.", "In our tests on five chlorides and bromides, the gap in r²SCAN with a U was up to 1.5 eV too narrow.", "r²SCAN+U can choose the wrong magnetic order, or give one to a crystal that really has none."], "caution": "Some of these results are doubtful; see the notes after them.", "values": {"sites": {"K": {"Vzz_1e21_V_per_m2": -0.58, "asymmetry": 0.0, "isotope": "39K", "quadrupole_coupling_size_MHz": 0.847, "highest_NQR_line_MHz": 0.423}, "Np": {"Vzz_1e21_V_per_m2": null}, "V": {"Vzz_1e21_V_per_m2": -0.39, "asymmetry": 0.0, "isotope": "51V", "quadrupole_coupling_size_MHz": 0.49, "highest_NQR_line_MHz": 0.105}, "Cl": {"Vzz_1e21_V_per_m2": -5.34, "asymmetry": 0.83, "Vzz_axis": "at 89° to its shortest bond (to V)", "isotope": "35Cl", "quadrupole_coupling_size_MHz": 10.6, "highest_NQR_line_MHz": 5.85}}}, "structure": {"cell": {"a": 6.796, "c": 13.743}, "sites": [["K", "2b", 0, 0, 0], ["Np", "2c", "1/3", "2/3", 0.25], ["V", "2d", "2/3", "1/3", 0.25], ["Cl", "12i", 0.0272, 0.3768, 0.6409]], "relaxed_in": "r²SCAN+U (U = 1 eV on Np and 1 eV on V)", "starting_structure": "a calculated one from the Alexandria database"}, "ground_state": {"method": "r²SCAN+U", "program": "dft", "energy_above_hull_meV_per_atom": 49, "magnetic_order": "ferromagnetic", "kind_of_order_is_decided_in_this_method": false}, "notes_on_the_results": {"notes": ["In 10²¹ V/m², Vzz comes out as +5.12 (asymmetry 0.00) at Np. That isn't given as a value, since the f shell may be partly filled, and this calculation can't be relied on for which of its orbitals are filled.", "By Löwdin's projections, Cl's p orbital along the axis of Vzz holds 1.90 electrons, and the two across it 1.81 each on average. These counts move charge from anions to cations, so they compare only between sites with like neighbours, and to about 0.03 electron. In our tests an imbalance of under 0.2 electron followed the gradient poorly.", "Where the asymmetry is near 1, Vzz's sign and axis say little.", "The remaining notes are on the crystal's structure and ground state.", "The magnetic order is undecided, since the lowest states are too close to rank with confidence.", "The electrons with a U may settle in several states, and this is the lowest that a search found in this cell."]}, "run_times": {"this_property": ["r²SCAN+U single point with electric field gradients (18 atoms, 75 k-points, spin-polarised): 14 s on 16 vCPUs (AMD EPYC).", "r²SCAN+U single point (18 atoms, 75 k-points, spin-polarised): 35 s on 16 vCPUs (Intel Xeon).", "Together these used 13 vCPU-minutes."]}}